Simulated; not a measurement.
{"film": "Ir", "face": "Ir(111)", "precursor": "IrH(CO)4", "co_reactants": ["NH3", "H2"], "about": "A calculated cycle of thermal atomic layer deposition (ALD), in growth on one face of the film itself, so it says nothing of nucleation on another material. Its values are calculated, and use a measurement only where they say so. The precursor and the process may never have been tried, and volatility wasn't calculated. * marks an adsorbed species, (g) a gas and (s) a solid. Formulas show which atoms are joined, and no multiple bonds.", "caveat": "In rev-vdW-DF2's tests of this slab with Cl, CO and an adatom, a finer k-mesh than the energies' moved an energy of adsorption by up to 0.02 eV (1.0%), a wider cell (where the site was the same) by 0.05 eV (2.3%), and more held layers by 0.06 eV (2.9%), where the percentages are of those energies' mean size.", "series": ["Thermal ALD on Ir(111) with NH3 and then H2, in which the metal's precursor changes", "Thermal ALD on Ir(111) from IrH(CO)4, in which the co-reactant changes", "Thermal ALD from IrH(CO)4 and NH3 and then H2, in which the film or its face changes"], "conditions": "IrH(CO)4 at 10 Pa for 2 s, then NH3 at 100 Pa for 10 s, then H2 at 100 Pa for 10 s, each followed by 5 s in vacuum.", "method": {"slab": "The slab was cut from the crystal at rev-vdW-DF2's lattice (a = 3.859 Å), and is 11.1 Å thick, with its lowest 67% of atoms held.", "dft": "Plane-wave PAW DFT in our DFT code. Each adsorbed fragment and each step was calculated alone on a slab about 11 to 14 Å wide. Learned potentials proposed poses and paths, and rev-vdW-DF2 gave the structures and the adsorbates' harmonic vibrations. r²SCAN+rVV10, optB88-vdW and RPBE are single points on those. optB88-vdW is close kin to rev-vdW-DF2, so their agreement shows little. RPBE has no dispersion, and can leave a molecule unbound on those structures, which acts as a false barrier to its landing, so its kinetics means little for bulky precursors.", "network": "The steps were listed by rule: the loss of each ligand, the scissions of small fragments, chosen transfers of H and of ligands, and the ways to volatile products. A step outside that list may be faster. A metal complex or silane that any of our cycles doses is taken only in the pose in which it lands, even where a step makes it on the face. Some have a form that is lower by 0.2 to about 2 eV, so such a step can be far too slow. No step here joins C* to C2*, which can matter. ", "rates": "Harmonic transition-state theory, on the adsorbates' own modes less a saddle's lowest, with those under 50 cm⁻¹ raised to that, and ideal gases with their full entropy. There's no tunnelling, and equivalent paths count once. Diffusion and a molecule's landing in its adsorbed state are assumed to have no barrier. An atom joins or leaves a solid, with no barrier, as a bare adatom. On a flat face a lone one usually lies well above the solid, so the last ligand may leave more easily at a real step or island. A metal atom can also do so with one of the face's O, as at a kink, and in a further run with one halogen. Either can give etching, which may or may not be real. Where DFT's layers of a compound film's own elements, or of Al or Zn, gather into islands, atoms also pass straight between those and the solids, which can speed etching as well as growth, though a step's values are a lone adatom's. Other atoms first have to leave theirs.", "simulation": "Our own mean-field rate equations, with 15 sites a nm² and nothing fitted to measurements, ran from the clean face for up to 100 cycles. Residues can go on building up for thousands, so even a growth that isn't marked as still changing may later fall, or stop. By-products never return, one with a metal, Si or B but no C or H leaves no faster than its vapour pressure in that functional allows (where it isn't also a reactant, and the calculated solids and 100 Pa of O2 can make it up; RPBE's is often many powers of ten above the others', and can give false etching), and the face keeps its structure. In a cycle, residues stay on top and block the face, and a solid that their chemical potentials favour is only noted. The precursor was also run by itself, on the steps that all its cycles on this face share, and once more with its metal's carbides, nitrides, oxides and phosphides free to grow and one atomic layer of the film within reach. Any carbon of its own can also become graphite, with no barrier, in a third such run, and in no other. In those three its own O, and its N except on a nitride, are crowded as its other fragments are. No other solid has a surface of its own, so the model can miss the growth of an oxide that ends a real window. The cycles ended sooner only where they repeated exactly, or were very slow to integrate. Any others are marked as still changing if their deposit varied by over 5% plus 0.005 atoms a nm² in the last 30, unless they swing. A swing's mean can depend on the time steps. Bare foreign adatoms that are under 1e-20 a site name no solid, unless the face also holds islands of them, or bare carbon chains.", "crowding": "A fragment's binding weakens as in DFT's layers of it, or of one with the same two or more atoms other than H, and steeply beyond the densest, which a small cell can make too sharp for a large ligand. Any other, and NH3, is raised by the layer's spreading pressure times its van der Waals footprint, and if it's volatile by at most its binding. Any attraction in DFT's layers is left out, unless single atoms gather into islands. A gas with a calculated vapour pressure counts as volatile above 1e-4 Pa, a sharp switch that can itself start or stop the growth. Only this cycle's own layers lend their curves, so another cycle on this face may crowd the same fragment differently. A molecule that may lie on top of the layer takes almost no room, so one that evaporates slowly can pile up past a layer. A metal complex's saddle is raised as its reactants are, and any other by the mean of its two sides. There are no hydrogen bonds between unlike species, so NH3 and H2O are hindered too much. In 5678 of our rev-vdW-DF2 calculations of a fragment or a saddle in a layer of another, made after this rule was chosen, the mean rise was 0.52 eV, and 0.80 eV by this rule, whose mean error was 0.50 eV (77% of the rises' mean size). 40% of those layers were of O, CO, Cl or F, and 75% on pure metals. A full layer can jam, since a step's products need their whole size in it, which can give a false lack of growth. Growth can be very sensitive to those sizes: making one residue 7% smaller cut one cycle's a hundredfold, and giving fragments that differ only in H their own sizes, in place of one, moved some onsets by over 200 K, in several functionals alike. The model also assumes that H crowds only H, that bare metal atoms crowd only each other, that a co-reactant's own O, N, halogen, Si, B, Al or Zn species crowd only each other (but for O beside a halide or oxide precursor), and that all the rest crowd each other. In DFT's layers those groups do crowd each other. The assumption stands in for a real layer's defects and for reactions on top of it, so the groups' amounts can add up to more than a real face holds. One further run has a single group."}, "checks_against_measurements": ["This model missed our pass mark against published processes (70% of each outcome right, and temperatures within 50 K, better than guessing their median and 75% in order). So did an earlier version, whose cases guided its changes. It ran at its own doses, on flat faces, and is fitted to no case, but wasn't built blind to any. Growth counted, self-limited or not, at any temperature that the paper tried, unless one foreign solid stayed favoured. The figures are rev-vdW-DF2's. Its new cases are too few for a pass. Of 6 processes that grew the metal, it grew it in 3, but all of those are just old cases with one more dose. In 6 that grew an oxide or a nitride, it grew no metal, but nothing else either. For 7 precursors, its temperatures of decomposition were a mean 219 K from the published ones (42% of the absolute temperature; +162 K with its sign), or 120 K (23%; +40 K) if their carbon can become graphite, against 85 K for guessing their median. Many of the published ones are only upper bounds, and one is disputed. On the old cases, which are no test of the changes, it grew the metal in 19 of the 24 that did (RPBE in 4, and rev-vdW-DF2 in 2 if every adsorbate crowds every other), and wrongly in 3 of the 11 that didn't. It was off by 78 K (16%; +58 K) in 18 lowest reported temperatures of growth, against 47 K for guessing, and by 267 K (50%; +255 K) in 8 of decomposition, or 126 K (24%; +37 K) with graphite, against 86 K. Temperatures outside 50 to 650 °C count as those ends, and without graphite 9 of the 15 precursors didn't decompose below 650 °C. Most of the processes that grew the metal burn the ligands of Ru, Rh or Ir, and none confirms the model's growth from a chloride, or of a silicide or an aluminide.", "Against the tabulated enthalpies of 26 whole reactions of 12 precursors (halides, carbonyls and RuO₄), for each molecule of precursor, the mean absolute error was 1.57 eV (47% of the mean size) in rev-vdW-DF2, 1.59 (47%) in r²SCAN+rVV10, 1.94 (57%) in optB88-vdW and 1.76 (52%) in RPBE. Every one was too far uphill in every method, so the methods' spread doesn't show this error. VASP repeated three of them in all but RPBE, and was a further 0.05 to 0.36 eV uphill (2% to 13% of the error). In rev-vdW-DF2, 93 differences between them of over 0.3 eV (5.1 on average) were 15% off, and 95% had the right sign. So rev-vdW-DF2 missed our pass mark (0.5 eV and 15%). For 3 that burn two precursors' ligands, the mean absolute error was 5.53 eV (8.9% of the mean size) in rev-vdW-DF2, 4.46 (7.1%) in r²SCAN+rVV10, 5.67 (9.1%) in optB88-vdW and 4.88 (7.8%) in RPBE. So rev-vdW-DF2 missed our pass mark (the same).", "Against 15 barriers of small molecules on Ru, Rh, Ir and NiAl, derived from measurements (three are those of functionals that match molecular beams, one of them RPBE), the mean absolute error was 0.41 eV (46% of the mean size) in rev-vdW-DF2, 0.50 (55%) in r²SCAN+rVV10, 0.35 (39%) in optB88-vdW and 0.16 (18%) in RPBE. On average rev-vdW-DF2 put the 7 from the gas 0.56 eV (77%) too low, the 5 splittings on the surface 0.29 eV (31%) too low and the 3 recombinations 0.28 eV (22%) too high. In rev-vdW-DF2, 29 differences between them of over 0.2 eV (0.87 on average) were 58% off, and 86% had the right sign. So rev-vdW-DF2 missed our pass mark (0.2 eV and 25%, with differences under 50% off and 85% right in sign). RPBE met it. Trends between faces are barely tested. No measured case had a halogen, a precursor or a large ligand, or was on Mo or a silicide.", "Against 9 binding energies of H, O and small molecules on Ru, Rh and Ir, derived from measurements, the mean absolute error was 0.33 eV (29% of the mean size) in rev-vdW-DF2, 0.49 (43%) in r²SCAN+rVV10, 0.33 (29%) in optB88-vdW and 0.29 (25%) in RPBE. In rev-vdW-DF2, all of them were too strong. RPBE's error is mostly that of NH₃ and two alkanes, which it binds too weakly or not at all. In rev-vdW-DF2, 7 differences between them of over 0.2 eV (0.61 on average) were 25% off, and 100% had the right sign. So rev-vdW-DF2 missed our pass mark (0.2 eV and 25%, with differences under 50% off and 85% right in sign). Trends between faces are barely tested. No measured case had a halogen, a precursor or a large ligand, or was on Mo or a compound."], "this_network": {"fragments": 55, "steps": {"with a saddle": 88, "with no saddle on their lowest proposed path": 2, "with an estimated top": 2, "dropped, since a fragment of theirs falls apart by itself": 1}, "layers": 16}, "how_steps_are_given": "Each functional's list is the reaction energy and the barrier (electronic, in eV), and log10 of the rate constant per second at 200, 300 and 400 °C. All are for the bare face, and count from reactants that lie apart, so crowding changes them. A rate is the constant times each reactant's coverage, and a landing's is for one site at its dose's pressure. The bonds and the prefactor are rev-vdW-DF2's, and the prefactor goes with the electronic barrier at 300 °C. The lists of fastest steps rank only scissions, chosen transfers and desorption, and not additions or most other reverse steps, which may be faster.", "cycle": {"simulation": "rev-vdW-DF2's at 75 °C", "outcome": "unlimited growth", "its last cycle's balance for each Ir atom, to two figures, without traces but with side reactions, which an endless supply of gas can make huge": "IrH(CO)4(g) → Ir(s) + 4 CO(g) + 0.5 H2(g)", "route": "One closed route along that cycle's net flows, for one unit of Ir. Others run beside it, so its net reaction needn't be the balance. On balance this route takes up no NH3 and H2.", "net": {"reaction": "IrH(CO)4(g) → Ir(s) + 4 CO(g) + 1/2 H2(g)", "electronic energy, and free energy at 200, 300 and 400 °C with each gas at 1 bar, in eV": {"rev-vdW-DF2": [2.59, 0.12, -0.35, -0.81], "r²SCAN+rVV10": [2.79, 0.32, -0.15, -0.61], "optB88-vdW": [2.49, 0.02, -0.45, -0.91], "RPBE": [2.6, 0.12, -0.34, -0.81]}, "agreement": "The functionals agree on the sign at 300 °C, where they differ by up to 0.30 eV, or 93% of its mean size.", "by_other_methods": {"about": "Enthalpy at 298 K, partly from measurement. The gases and the solid's free atoms are in each method, in Gaussians, with rev-vdW-DF2's vibrations. The atoms condense by their elements' measured enthalpies of sublimation (CRC Handbook, 2000), and a compound forms from its elements in rev-vdW-DF2. It has no spin–orbit coupling, whose lowering of a heavy atom would put deposition further downhill. No rate or simulation uses it. Against the tabulated enthalpies of 12 reductions of gaseous halides and oxides by H₂, the mean absolute error was 0.46 eV (20% of the mean size) in ωB97M-V, 0.55 (23%) in ωB97M(2) and 0.35 (15%) in CCSD(T). So ωB97M-V missed our pass mark (0.5 eV and 15%). On the 26 reactions by which the slabs' methods were checked, the mean absolute error was 0.72 eV (21% of the mean size) in ωB97M-V, 0.85 (25%) in ωB97M(2) and 0.32 (9.4%) in CCSD(T). On the 3 that burn ligands, the mean absolute error was 1.68 eV (2.7% of the mean size) in ωB97M-V, 1.68 (2.7%) in ωB97M(2) and 0.32 (2.1%) in CCSD(T) (on the 1 that gave a value). No scored case had Rh or Ir.", "enthalpy_at_25_°C_eV": {"CCSD(T)": 1.64, "ωB97M-V": 1.5, "ωB97M(2)": 2.29}}}, "doses": [{"dose": "IrH(CO)4", "sum": "IrH(CO)4(g) → Ir(s) + 4 CO(g) + 1/2 H2(g)", "steps": [{"step": "IrH(CO)4(g) → IrH(CO)2* + 2 CO*", "note": "No minimum was found for IrH(CO)4*, whose pieces stand for it.", "rev-vdW-DF2": [-4.91, 0.0, 3.7, 3.6, 3.6], "r²SCAN+rVV10": [-5.63, 0.0, 3.7, 3.6, 3.6], "optB88-vdW": [-4.89, 0.0, 3.7, 3.6, 3.6], "RPBE": [-3.58, 0.0, 3.7, 3.6, 3.6]}, {"step": "IrH(CO)2* + CO* → IrH(CO)3*", "rev-vdW-DF2": [0.48, 0.5, 7.1, 8.0, 8.7], "r²SCAN+rVV10": [0.54, 0.56, 6.4, 7.5, 8.2], "optB88-vdW": [0.51, 0.51, 7.0, 8.0, 8.6], "RPBE": [0.57, 0.57, 6.4, 7.4, 8.2], "bonds_at_the_saddle": "Ir–C 2.43 Å", "log10_prefactor": 12.4}, {"step": "IrH(CO)3* → Ir(CO)3* + H*", "rev-vdW-DF2": [-0.15, 0.12, 12.3, 12.5, 12.7], "r²SCAN+rVV10": [-0.14, 0.14, 12.1, 12.3, 12.5], "optB88-vdW": [-0.17, 0.12, 12.3, 12.5, 12.6], "RPBE": [-0.15, 0.12, 12.3, 12.5, 12.7], "bonds_at_the_saddle": "Ir–H 2.63 Å", "log10_prefactor": 13.6}, {"step": "Ir(CO)3* → Ir(CO)2* + CO*", "rev-vdW-DF2": [-0.28, 0.08, 12.1, 12.2, 12.3], "r²SCAN+rVV10": [-0.33, 0.08, 12.0, 12.2, 12.3], "optB88-vdW": [-0.31, 0.05, 12.4, 12.5, 12.6], "RPBE": [-0.39, 0.05, 12.4, 12.5, 12.6], "bonds_at_the_saddle": "Ir–C 2.45 Å", "log10_prefactor": 12.9}, {"step": "Ir(CO)2* → Ir(CO)* + CO*", "rev-vdW-DF2": [-0.04, 0.29, 9.3, 9.8, 10.2], "r²SCAN+rVV10": [-0.11, 0.22, 10.0, 10.4, 10.7], "optB88-vdW": [-0.03, 0.3, 9.2, 9.7, 10.1], "RPBE": [0.04, 0.43, 7.8, 8.6, 9.2], "bonds_at_the_saddle": "Ir–C 2.98 Å", "log10_prefactor": 12.4}, {"step": "Ir(CO)* → Ir* + CO*", "rev-vdW-DF2": [0.11, 0.48, 7.4, 8.2, 8.8], "r²SCAN+rVV10": [0.08, 0.45, 7.6, 8.4, 9.0], "optB88-vdW": [0.12, 0.52, 6.9, 7.9, 8.5], "RPBE": [0.26, 0.73, 4.7, 6.0, 7.0], "bonds_at_the_saddle": "Ir–C 2.27 Å", "log10_prefactor": 12.4}, {"step": "CO* → CO(g)", "times": "4", "rev-vdW-DF2": [2.18, 2.18, -6.5, -2.7, 0.0], "r²SCAN+rVV10": [2.43, 2.43, -9.2, -4.8, -1.8], "optB88-vdW": [2.13, 2.13, -6.0, -2.3, 0.4], "RPBE": [1.8, 1.8, -2.5, 0.7, 2.9], "log10_prefactor": 16.5}, {"step": "2 H* → H2*", "times": "1/2", "rev-vdW-DF2": [0.96, 1.01, 4.0, 6.0, 7.3], "r²SCAN+rVV10": [1.18, 1.19, 2.2, 4.4, 6.0], "optB88-vdW": [0.88, 0.95, 4.7, 6.5, 7.8], "RPBE": [0.77, 0.93, 4.9, 6.7, 7.9], "bonds_at_the_saddle": "H–H 0.76 Å", "log10_prefactor": 14.9}, {"step": "H2* → H2(g)", "times": "1/2", "rev-vdW-DF2": [0.05, 0.05, 11.1, 11.0, 11.0], "r²SCAN+rVV10": [0.06, 0.06, 11.0, 10.9, 10.9], "optB88-vdW": [0.06, 0.06, 11.0, 10.9, 10.9], "RPBE": [-0.02, 0.0, 11.8, 11.6, 11.5], "log10_prefactor": 11.4}, {"step": "Ir* → Ir(s)", "reaction_energy_eV": {"rev-vdW-DF2": -1.83, "r²SCAN+rVV10": -1.93, "optB88-vdW": -1.73, "RPBE": -1.72}}]}]}, "competing_reactions": {"fastest_steps_of_each_reactant_and_ligand": {"NH3*": [{"step": "NH3* → NH3(g)", "rev-vdW-DF2": [1.3, 1.3, 2.8, 4.9, 6.5], "r²SCAN+rVV10": [1.48, 1.48, 0.9, 3.4, 5.2], "optB88-vdW": [1.28, 1.28, 3.1, 5.2, 6.7], "RPBE": [0.74, 0.74, 8.8, 9.9, 10.7], "log10_prefactor": 16.4}, {"step": "NH3* + O* → NH2* + OH*", "rev-vdW-DF2": [0.56, 1.03, 2.9, 4.5, 5.7], "r²SCAN+rVV10": [0.54, 1.13, 1.8, 3.6, 4.9], "optB88-vdW": [0.59, 1.02, 3.0, 4.6, 5.8], "RPBE": [0.64, 0.96, 3.6, 5.1, 6.2], "bonds_at_the_saddle": "N–H 1.41 Å, H–O 1.12 Å", "log10_prefactor": 13.6}, {"step": "NH3* + NH* → 2 NH2*", "rev-vdW-DF2": [0.52, 1.02, 2.5, 4.2, 5.4], "r²SCAN+rVV10": [0.5, 1.08, 2.0, 3.7, 5.0], "optB88-vdW": [0.53, 1.02, 2.5, 4.2, 5.4], "RPBE": [0.59, 1.04, 2.4, 4.1, 5.3], "bonds_at_the_saddle": "N–H 1.23 Å, H–N 1.35 Å", "log10_prefactor": 13.2}, {"step": "NH3* → NH2* + H*", "rev-vdW-DF2": [0.3, 1.32, 0.7, 2.7, 4.2], "r²SCAN+rVV10": [0.25, 1.41, -0.3, 2.0, 3.6], "optB88-vdW": [0.33, 1.33, 0.5, 2.6, 4.1], "RPBE": [0.44, 1.38, 0.0, 2.2, 3.8], "bonds_at_the_saddle": "N–H 1.66 Å", "log10_prefactor": 14.3}], "H2*": [{"step": "H2* → H2(g)", "values": "as above"}, {"step": "H2* → 2 H*", "rev-vdW-DF2": [-0.96, 0.06, 10.7, 10.8, 10.9], "r²SCAN+rVV10": [-1.18, 0.0, 11.3, 11.3, 11.3], "optB88-vdW": [-0.88, 0.07, 10.6, 10.7, 10.8], "RPBE": [-0.77, 0.16, 9.6, 9.9, 10.1], "bonds_at_the_saddle": "H–H 0.76 Å", "log10_prefactor": 11.3}], "CO*": [{"step": "CO* → CO(g)", "values": "as above"}, {"step": "CO* → C* + O*", "rev-vdW-DF2": [1.25, 3.12, -20.5, -14.8, -10.8], "r²SCAN+rVV10": [1.18, 3.24, -21.8, -15.9, -11.8], "optB88-vdW": [1.36, 3.23, -21.7, -15.8, -11.7], "RPBE": [1.66, 3.49, -24.5, -18.1, -13.6], "bonds_at_the_saddle": "C–O 1.82 Å", "log10_prefactor": 12.6}]}, "the_precursor_alone": {"about": "One dose and purge of the precursor on the clean face at 400 °C, in rev-vdW-DF2's simulation.", "gases_given_off_less_taken_up_per_nm2": {"CO(g)": 460000, "IrH(CO)4(g)": -120000, "H2(g)": 58000}, "left_on_each_nm2": {}, "one_of_its_routes": "IrH(CO)4(g) → Ir(s) + 4 CO(g) + 1/2 H2(g)", "steps": [{"step": "IrH(CO)4(g) → IrH(CO)2* + 2 CO*", "values": "as above"}, {"step": "IrH(CO)2* → Ir(CO)2* + H*", "rev-vdW-DF2": [0.05, 0.18, 10.9, 11.2, 11.4], "r²SCAN+rVV10": [0.06, 0.18, 10.9, 11.1, 11.4], "optB88-vdW": [0.02, 0.2, 10.7, 11.0, 11.2], "RPBE": [0.03, 0.31, 9.5, 10.0, 10.4], "bonds_at_the_saddle": "Ir–H 2.36 Å", "log10_prefactor": 12.8}, {"step": "Ir(CO)2* → Ir(CO)* + CO*", "values": "as above"}, {"step": "Ir(CO)* → Ir* + CO*", "values": "as above"}, {"step": "CO* → CO(g)", "times": "4", "values": "as above"}, {"step": "2 H* → H2*", "times": "1/2", "values": "as above"}, {"step": "H2* → H2(g)", "times": "1/2", "values": "as above"}, {"step": "Ir* → Ir(s)", "values": "as above"}]}, "by_thermodynamics": {"about": "Each reactant's most favourable overall reaction by itself or with the film, whatever its rate, among the calculated solids and this network's gases, by rev-vdW-DF2's free energy at 300 °C.", "IrH(CO)4": {"reaction": "IrH(CO)4(g) → Ir(s) + 7/4 C(s) + 2 CO2(g) + 1/4 CH4(g)", "electronic energy, and free energy at 200, 300 and 400 °C with each gas at 1 bar, in eV": {"rev-vdW-DF2": [-2.73, -2.99, -3.06, -3.13], "r²SCAN+rVV10": [-2.81, -3.07, -3.14, -3.21], "optB88-vdW": [-2.6, -2.86, -2.94, -3.01], "RPBE": [-2.0, -2.26, -2.33, -2.4]}, "agreement": "The functionals agree on the sign at 300 °C, where they differ by up to 0.81 eV, or 28% of its mean size."}, "NH3": {"reaction": "NH3(g) → 3/2 H2(g) + 1/2 N2(g)", "electronic energy, and free energy at 200, 300 and 400 °C with each gas at 1 bar, in eV": {"rev-vdW-DF2": [0.84, -0.01, -0.12, -0.24], "r²SCAN+rVV10": [0.99, 0.14, 0.03, -0.09], "optB88-vdW": [0.77, -0.08, -0.19, -0.31], "RPBE": [0.8, -0.05, -0.16, -0.28]}, "agreement": "The functionals disagree on the sign at 300 °C, where they differ by up to 0.22 eV, or 176% of its mean size."}, "H2": "none"}, "decomposition_in_the_gas": {"method": "Single points in Gaussian bases in our DFT code, on PBE0-D3(BJ) structures, for the single steps that a search with the learned potential OrbMol-v2 found likeliest. Saddles have transition-state theory's rates, and bonds that break without one a ceiling, from rejoining at every collision. The rates are for 10 Pa of the vapour in 100 Pa of N2, and are forward ones alone, so less is lost where the products rejoin. Surfaces, chains and routes of several steps aren't counted, and can be far faster. Against 5 measured rates of silanes' and aluminium alkyls' eliminations at high pressure, the rates were off by a mean factor of 18.1 in ωB97M-V, 19.8 in PBE0-D3(BJ) and 86.0 in r²SCAN-D4. As free-energy barriers, in ωB97M-V, 8 differences between them of over 0.2 eV (0.68 on average) were 29% off, and 100% had the right sign. So ωB97M-V missed our pass mark (tenfold, with differences under 50% off and 85% right in sign). No transition metal's rate was checked, nor the slowing at low pressure. These rates aren't in the simulation.", "IrH(CO)4": {"fastest_at_400_°C": "IrH(CO)4 → IrH(CO)3 + CO", "log10 of a ceiling on the calculated channels' forward rate per second at 200, 300 and 400 °C": {"ωB97M-V": [4.3, 5.4, 6.0], "PBE0-D3(BJ)": [3.1, 4.5, 5.4], "r²SCAN-D4": [2.6, 4.2, 5.2], "ωB97M(2)": [3.8, 5.0, 5.8], "CCSD(T)": [4.7, 5.6, 6.1]}}, "NH3": {"fastest_at_400_°C": "NH3 → NH2 + H", "log10 of a ceiling on the calculated channels' forward rate per second at 200, 300 and 400 °C": {"ωB97M-V": [-38.2, -29.6, -23.6], "PBE0-D3(BJ)": [-36.8, -28.6, -22.7], "r²SCAN-D4": [-36.3, -28.1, -22.3], "ωB97M(2)": [-38.4, -29.8, -23.8], "CCSD(T)": [-37.9, -29.4, -23.5]}}, "H2": {"fastest_at_400_°C": "H2 → 2 H", "log10 of a ceiling on the calculated channels' forward rate per second at 200, 300 and 400 °C": {"ωB97M-V": [-39.8, -31.6, -25.8], "PBE0-D3(BJ)": [-38.0, -30.1, -24.5], "r²SCAN-D4": [-39.4, -31.3, -25.6], "ωB97M(2)": [-39.8, -31.6, -25.8], "CCSD(T)": [-40.2, -31.9, -26.1]}}}}, "simulated_growth": {"about": "Simulated every 25 °C. Growth is the metal's atoms a nm² in the last cycle, and counts from 0.15. It's unlimited, as in chemical vapour deposition, if it's over 30 or if a dose of the precursor by itself still deposits over a quarter as much after 200 to 1,900 s of it, on the shared steps, which lack any traps or routes that this cycle's add. That deposit may then still be changing, by tenfold or more. What one reactant deposits otherwise is named at about that share, and etching is a net loss of the metal. Such rates assume an endless supply of gas. Self-limited growth needn't be saturated, since the cycle may clear the residues that stop a reactant by itself. A window is where growth is self-limited, the metal's share of the deposit is within 9 at.% of the film's, the precursor doesn't go on depositing with its residues, and no foreign solid is named. One is named only if it's favoured at the end of every dose (in unlimited growth, of the precursor's), among the elements and the incomplete set of compounds, nearly all binary, that were calculated. The face also has to hold over one atom a nm² of each of its foreign elements, even if only in whole ligands, so a solid may be favoured within a window too. Of several, the one that gains most for each of its atoms is named, though another may be more stable. All four functionals put every checked deposition from a halide, a carbonyl or RuO4 too far uphill, by about half of its enthalpy's mean size, so a lack of growth, or etching, may be false even where they agree.", "doubt": "The precursor's carbon has no sink in the model's main runs, so any that stays shuts the face, and limits the growth by assumption. A lack of deposition by the precursor alone, or a window's upper end, is therefore no sign that it's stable. In the other limit, if its carbon can also become graphite with no barrier, which may be too easy, the precursor alone first goes on depositing at 75 °C in rev-vdW-DF2. Only bare C atoms and chains become graphite, so any other fragments can jam the face, and delay that by over 100 K. Whether rev-vdW-DF2 has a window rests on which adsorbates are assumed to crowd each other.", "rev-vdW-DF2": {"outcomes": {"50 °C": "no growth of Ir", "75 to 150 °C": "unlimited growth", "175 to 350 °C": "unlimited growth, with solid C favoured", "375 to 650 °C": "unlimited growth"}, "°C": [100, 150, 200, 250, 300, 350, 400], "Ir in a cycle": [4.7, 88, 1800, 20000, 120000, 120000, 120000], "Ir from the precursor alone, with no sink for its carbon": [3.6, 88, 1800, 20000, 120000, 120000, 120000], "Ir from the precursor alone, if its residues can form solids, and its carbon graphite, with no barrier": [3.6, 88, 1800, 20000, 120000, 120000, 120000], "C left in broken ligands by its first dose": [0, 0, 0, 0, 0, 0, 0], "at_50_°C_where_the_cycles_give_no_growth": {"left_on_each_nm2": {"NH3*": 8.0, "H*": 3.1, "Ir(CO)3*": 3.0, "CO*": 0.35}, "most_limiting_step": "CO* → CO(g), in the dose and purge of IrH(CO)4. Its barrier on the bare face is 2.18 eV. Made ten times faster both ways, it raises the growth a few cycles later from 0.095 to 0.44, the most of 5 tried that pile up no residue. Over the last 20 of 200 more cycles the mean growth is 0.44 with that haste, and 0.095 without."}}, "r²SCAN+rVV10": {"outcomes": {"50 to 75 °C": "no growth of Ir", "100 to 200 °C": "unlimited growth", "225 to 425 °C": "unlimited growth, with solid C favoured", "450 to 650 °C": "unlimited growth"}, "°C": [100, 150, 200, 250, 300, 350, 400], "Ir in a cycle": [2.9, 15, 310, 4200, 34000, 120000, 120000], "Ir from the precursor alone, with no sink for its carbon": [1.9, 15, 310, 4200, 34000, 120000, 120000], "Ir from the precursor alone, if its residues can form solids, and its carbon graphite, with no barrier": [1.9, 15, 310, 4200, 34000, 120000, 120000], "C left in broken ligands by its first dose": [0, 0, 0, 0, 0, 0, 0], "at_75_°C_where_the_cycles_give_no_growth": {"left_on_each_nm2": {"NH3*": 8.6, "H*": 7.8, "Ir(CO)3*": 1.6, "CO*": 1.4}, "most_limiting_step": "CO* → CO(g), in the dose and purge of IrH(CO)4. Its barrier on the bare face is 2.43 eV. Made ten times faster both ways, it raises the growth a few cycles later from 0.11 to 0.79, the most of 5 tried that pile up no residue. Over the last 20 of 200 more cycles the mean growth is 0.79 with that haste, and 0.11 without."}}, "optB88-vdW": {"outcomes": {"50 to 175 °C": "unlimited growth", "200 to 325 °C": "unlimited growth, with solid C favoured", "350 to 650 °C": "unlimited growth"}, "°C": [100, 150, 200, 250, 300, 350, 400], "Ir in a cycle": [6.8, 160, 3100, 32000, 130000, 120000, 120000], "Ir from the precursor alone, with no sink for its carbon": [6.0, 160, 3100, 32000, 130000, 120000, 120000], "Ir from the precursor alone, if its residues can form solids, and its carbon graphite, with no barrier": [6.0, 160, 3100, 32000, 130000, 120000, 120000], "C left in broken ligands by its first dose": [0, 0, 0, 0, 0, 0, 0]}, "RPBE": {"outcomes": {"50 °C": "self-limited growth", "75 to 650 °C": "unlimited growth"}, "°C": [100, 150, 200, 250, 300, 350, 400], "Ir in a cycle": [5.6, 110, 2100, 23000, 120000, 120000, 120000], "Ir from the precursor alone, with no sink for its carbon": [3.5, 110, 2100, 23000, 120000, 120000, 120000], "Ir from the precursor alone, if its residues can form solids, and its carbon graphite, with no barrier": [3.5, 110, 2100, 23000, 120000, 120000, 120000], "C left in broken ligands by its first dose": [0, 0, 0, 0, 0, 0, 0]}, "rev-vdW-DF2, if every adsorbate crowds every other": {"50 °C": "no growth of Ir", "75 °C": "self-limited growth", "100 to 650 °C": "unlimited growth"}}, "one_simulated_cycle": {"about": "Cycle 100 of rev-vdW-DF2's simulation at 75 °C, on each nm². Only the largest amounts are given.", "doses": [{"dose": "IrH(CO)4", "gases_given_off_less_taken_up": {"CO(g)": 6.1, "IrH(CO)4(g)": -1.5, "H2(g)": 0.87, "NH3(g)": 0.56}, "left_after_its_purge": {"Ir(CO)3*": 2.4, "NH3*": 2.2, "CO*": 1.9, "H*": 0.66, "NH*": 0.18, "Ir(CO)2*": 0.056}}, {"dose": "NH3", "gases_given_off_less_taken_up": {"NH3(g)": -3.2, "H2(g)": 0.2, "CO(g)": 0.0078}, "left_after_its_purge": {"NH3*": 5.5, "CO*": 3.8, "Ir(CO)3*": 1.8, "H*": 0.28, "NH*": 0.15, "N*": 0.057}}, {"dose": "H2", "gases_given_off_less_taken_up": {"NH3(g)": 2.7, "H2(g)": -0.32, "CO(g)": 0.0093}, "left_after_its_purge": {"CO*": 4.2, "NH3*": 2.8, "Ir(CO)3*": 1.7, "H*": 0.87, "NH*": 0.2}}]}, "simulated_window_up_to_400_°C": {"rev-vdW-DF2": "none", "r²SCAN+rVV10": "none", "optB88-vdW": "none", "RPBE": "50 °C", "agreement": "The functionals disagree on whether there is one.", "rev-vdW-DF2, if every adsorbate crowds every other": "75 °C", "what the precursor's own deposition leaves of each window if its carbon can also become graphite with no barrier": {"RPBE": "50 °C"}}}